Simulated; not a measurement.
{"formula": "C6H16Cl2N2Pd", "space_group": "Cc", "property": "orbital make-up of the electronic states", "method": {"name": "r²SCAN+rVV10, with Löwdin's projections of the states", "program": "our DFT code", "known_error": "In our tests on 61 crystals, our DFT code and VASP agreed within 0.05 eV on a centre and 1 point on a share nine times in ten, but another choice of orbitals often changes a share by 10 to 60% of itself, and typically moves a centre by 0.1 eV, or by 0.3 for an early metal's d and 0.7 for a metal's p."}, "notes": ["Our DFT code projects the states on free atoms' orbitals, made orthogonal by Löwdin's method, and our own script averages over energy, so counts and shares are approximate.", "A shell's centre is the mean energy of the middle 80% of its filled states, over all its element's atoms, and its marks are the means around their 10% and 90% points. Its count includes its share of the bonds, so a formally empty shell has one too.", "What a shell has below the lowest energy that is counted, as in the 2s bands of N, O and F, is left out, so its count can be short.", "Energies are from the valence-band top, and states are counted down to −12 eV. A shell may have gaps between its marks, so its centre is a mean and needn't be a level. Weight in a distant band can pull a mark far out, and the centre too.", "The shares of the highest filled and the lowest empty state are means over any states that are degenerate with them. Those within 0.3 eV can differ, since a flatter band nearby can outweigh that state.", "The rest of the states lies in shells that aren't named, such as most elements' outer s, or in no orbital, as between the atoms. Most metals' empty p shells aren't projected on, so their neighbours' counts and shares take in part of that weight.", "The remaining notes are on the crystal's structure and ground state.", "In a crystal of molecules, the gap in r²SCAN+rVV10 was typically 35 to 45% narrower than by G₀W₀ in our tests."], "structure": {"cell": {"a": 15.931, "b": 5.856, "c": 11.736, "beta": 114.75}, "sites": [["N", "4a", 0, 0.0191, 0], ["N", "4a", 0.1847, 0.1516, 0.1422], ["H", "4a", 0.0162, 0.2659, 0.877], ["H", "4a", 0.0547, 0.2312, 0.419], ["H", "4a", 0.0898, 0.2529, 0.5833], ["H", "4a", 0.1479, 0.122, 0.9488], ["H", "4a", 0.1976, 0.1318, 0.7607], ["H", "4a", 0.2031, 0.4482, 0.0535], ["H", "4a", 0.2199, 0.1006, 0.5392], ["H", "4a", 0.2527, 0.1231, 0.3385], ["H", "4a", 0.2616, 0.4485, 0.2206], ["H", "4a", 0.3022, 0.0416, 0.7532], ["H", "4a", 0.3042, 0.2784, 0.1298], ["H", "4a", 0.3666, 0.4797, 0.9932], ["H", "4a", 0.4054, 0.25, 0.927], ["H", "4a", 0.4071, 0.2399, 0.3831], ["H", "4a", 0.4379, 0.4613, 0.3022], ["H", "4a", 0.4506, 0.2819, 0.0926], ["Pd", "4a", 0.0598, 0.2459, 0.1473], ["C", "4a", 0.0766, 0.1332, 0.5062], ["C", "4a", 0.1607, 0.0074, 0.0277], ["C", "4a", 0.2377, 0.0159, 0.2564], ["C", "4a", 0.2421, 0.3456, 0.1362], ["C", "4a", 0.4255, 0.3739, 0.0039], ["C", "4a", 0.4633, 0.3451, 0.3828], ["Cl", "4a", 0.1352, 0.4985, 0.3102], ["Cl", "4a", 0.4184, 0.1626, 0.6492]], "relaxed_in": "r²SCAN+rVV10", "starting_structure": "a measured one from the Crystallography Open Database"}, "values": {"filled_shells": {"N 2p": {"electrons_per_atom": 3.2, "centre_eV": -5.23, "lower_mark_eV": -8.7, "upper_mark_eV": -1.6}, "H 1s": {"electrons_per_atom": 0.7, "centre_eV": -5.27, "lower_mark_eV": -9.7, "upper_mark_eV": -3.0}, "Pd 4d": {"electrons_per_atom": 8.8, "centre_eV": -1.27, "lower_mark_eV": -3.9, "upper_mark_eV": -0.1}, "C 2p": {"electrons_per_atom": 3.1, "centre_eV": -5.2, "lower_mark_eV": -8.1, "upper_mark_eV": -3.2}, "Cl 3p": {"electrons_per_atom": 5.6, "centre_eV": -1.68, "lower_mark_eV": -3.7, "upper_mark_eV": -0.3}}, "shares_within_0.3_eV_of_the_valence_band_top_percent": {"Pd 4d": 61, "Cl 3p": 24, "N 2p": 5, "H 1s": 2, "C 2p": 2, "the rest": 6}, "shares_within_0.3_eV_of_the_conduction_band_bottom_percent": {"Pd 4d": 44, "Cl 3p": 21, "N 2p": 20, "H 1s": 5, "C 2p": 2, "the rest": 9}, "shares_of_the_highest_filled_state_percent": {"Pd 4d": 64, "N 2p": 10, "Cl 3p": 6, "H 1s": 4, "C 2p": 2, "the rest": 13}, "shares_of_the_lowest_empty_state_percent": {"Pd 4d": 46, "Cl 3p": 20, "N 2p": 17, "H 1s": 6, "C 2p": 1, "the rest": 10}}, "ground_state": {"method": "r²SCAN+rVV10", "program": "our DFT code", "energy_above_hull_meV_per_atom": 156, "magnetic_order": "none"}, "run_times": {"this_property": ["Our DFT code, r²SCAN+rVV10 single point with density of states (54 atoms, 5×5×5 k-mesh, 11×11×11 k-mesh for the density of states): 4.9 min on 16 vCPUs (AMD EPYC)."]}}